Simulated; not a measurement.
{"formula": "NiIr3", "space_group": "I4/mmm", "property": "magnetic moments under pressure", "method": {"name": "r²SCAN, from cells of slightly less and more volume with the shape and atoms relaxed, at 0 K", "program": "dft", "known_error": "In our tests of r²SCAN on three strongly magnetic metals, the net moment's fall with pressure was within 12% of the measured one in two of them, but three times too small in YFe₂, and in 29 crystals whose d ln m/d ln V was 1 or more, another meta-GGA found no magnetic order in half, and typically differed by a factor of two in the rest."}, "notes": ["The values leave out spin–orbit coupling.", "The remaining notes are on the crystal's structure and ground state.", "r²SCAN can give a metal moments that are too large, or that the real one lacks, and can choose the wrong order."], "structure": {"cell": {"a": 3.769, "c": 7.561}, "sites": [["Ni", "2a", 0, 0, 0], ["Ir", "2b", 0, 0, 0.5], ["Ir", "4d", 0, 0.5, 0.25]], "relaxed_in": "r²SCAN", "starting_structure": "a calculated one from the Materials Project"}, "values": {"log_moment_slope_with_log_volume": 3.3, "hydrostatic_bulk_modulus_GPa": 328}, "ground_state": {"method": "r²SCAN", "program": "dft", "energy_above_hull_meV_per_atom": 18, "magnetic_order": "ferromagnetic"}, "notes_on_the_results": {"notes": ["With 2% less and more volume (steps of 0.02 in ln V), and the shape and atoms relaxed, in the same magnetic order, the pressure changes by +6.89 and −6.24 GPa, which is a bulk modulus of 328 GPa. Each 1% of volume changes a by 0.35% and c by 0.30%.", "The integral of the spin density's size, which is 0.35 μB per atom, changes by −6.92% when squeezed and by +6.27% when stretched, so d ln m/d ln V is 3.30. The net moment changes by −0.087 and +0.078 μB per formula unit."]}, "run_times": {"this_property": ["r²SCAN relaxation in a fixed cell, 5 runs (4 atoms, 3,888 k-points, spin-polarised, 1 step): 12 to 16 s each on 16 vCPUs (AMD EPYC), summing to 64 s."]}}